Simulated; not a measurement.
{"formula": "Pd2Pt3Cu3", "space_group": "C2/m", "property": "relaxed structure and formation energy", "method": {"name": "r²SCAN", "program": "dft", "known_error": "On alloys and other crystals with few anions or none in our tests, it missed measured formation enthalpies by 0.05 eV per atom and volumes by 1.5% on average. Its competing phases and elements may have used any of our builds. Put on one zero, their energies agreed within 0.13 meV per atom in nine of ten, but about one magnetic run in fifty ended in another state."}, "notes": ["A learned potential took the relaxation's first steps, and DFT finished it. No distortion of lower symmetry was looked for, except any that an order of spins or orbitals brings, so the crystal may be unstable against one.", "The values with spin–orbit coupling rest on a further run, with no atom moved. All the others leave it out.", "The hull is built from a list of measured and predicted phases of these elements, in the same method. Most of those were relaxed by a learned potential and then loosely by DFT, which in a few left the potential's cell as it was.", "In our tests the cohesive energies of 22 transition metals missed by 0.4 eV per atom on average, and a compound carries its elements' errors in proportion.", "The states at the Fermi level are averaged over about 0.1 eV.", "A label such as Pt1 counts that element's sites, in the structure's order.", "The formation energy is relative to fcc Pd (ferromagnetic in r²SCAN, unlike the real metal; the moments lower that metal by about 10 meV per Pd atom), fcc Pt and fcc Cu.", "Our list of phases has no other structure of this formula, so none was compared."], "values": {"formation_energy_eV_per_atom": -0.109, "energy_above_hull_meV_per_atom": 34, "cohesive_energy_eV_per_atom": 4.72, "band_gap_eV": 0.0, "states_at_fermi_level_per_eV_per_atom": 0.82, "unenhanced_sommerfeld_coefficient_mJ_per_K2_per_mol_of_atoms": 1.94, "density_g_per_cm3": 14.71, "volume_Å3_per_atom": 13.95, "magnetic_order": "none", "formation_energy_with_spin_orbit_eV_per_atom": -0.105, "band_gap_with_spin_orbit_eV": 0.0, "states_at_fermi_level_with_spin_orbit_per_eV_per_atom": 0.84, "dimensions_of_bonding": 3, "is_polar": false, "nearest_neighbours_Å": {"Pt–Cu": 2.67, "Pt–Pt": 2.67, "Pd–Pd": 2.69}, "neighbours": {"Pd": "2 Pd at 2.69 Å, 5 Pt (2 at 2.69, 2 at 2.73 and 1 at 2.74 Å) and 5 Cu (2 at 2.70 and 3 at 2.71 Å) [cuboctahedron]", "Pt1": "6 Cu (4 at 2.68 and 2 at 2.69 Å), 4 Pt at 2.70 Å and 2 Pd at 2.74 Å [cuboctahedron]", "Pt2": "3 Pt (1 at 2.67 and 2 at 2.70 Å), 5 Cu (2 at 2.67, 2 at 2.69 and 1 at 2.76 Å) and 4 Pd (2 at 2.69 and 2 at 2.73 Å) [cuboctahedron]", "Cu1": "6 Pt (4 at 2.67 and 2 at 2.69 Å), 4 Cu at 2.71 Å and 2 Pd at 2.71 Å [cuboctahedron]", "Cu2": "5 Pt (2 at 2.68, 2 at 2.69 and 1 at 2.76 Å), 4 Pd (2 at 2.70 and 2 at 2.71 Å) and 3 Cu at 2.71 Å [cuboctahedron]"}, "lowest_mixture_of_other_formulas": [{"formula": "PtCu", "space_group": "R-3m", "share_of_atoms": 0.5, "formation_energy_eV_per_atom": -0.184, "structure_is_from": "the Materials Project"}, {"formula": "Pd2PtCu", "space_group": "Cmmm", "share_of_atoms": 0.5, "formation_energy_eV_per_atom": -0.102, "structure_is_from": "Alexandria"}], "energy_above_that_mixture_meV_per_atom": 34}, "structure": {"cell": {"a": 5.386, "b": 10.908, "c": 4.629, "beta": 124.86}, "sites": [["Pd", "4g", 0, 0.2513, 0], ["Pt", "2a", 0, 0, 0], ["Pt", "4h", 0, 0.3776, 0.5], ["Cu", "2b", 0, 0.5, 0], ["Cu", "4h", 0, 0.1242, 0.5]], "relaxed_in": "r²SCAN", "before_relaxation": {"source": "a calculated one from the Alexandria database", "space_group": "C2/m", "cell": {"a": 5.449, "b": 11.035, "c": 4.671, "beta": 124.87}, "sites": [["Pd", "4g", 0, 0.2512, 0], ["Pt", "2a", 0, 0, 0], ["Pt", "4h", 0, 0.3777, 0.5], ["Cu", "2b", 0, 0.5, 0], ["Cu", "4h", 0, 0.1241, 0.5]]}}, "notes_on_the_results": {"notes": ["No lower state came from starting with parallel or opposed spins."]}, "run_times": {"relaxation_and_ground_state": ["The learned potential PET-MAD, first guess at the structure, which DFT may not use (8 atoms): 17 s on 4 vCPUs (AMD EPYC).", "r²SCAN single point, 12 runs (8 atoms): from 14 s (320 k-points, light settings) to 44 s (320 k-points, spin-polarised, light settings) on 4 vCPUs (AMD EPYC), summing to 5.4 min.", "r²SCAN single point, 5 runs: from 13 s (8 atoms, 825 k-points) to 33 s (16 atoms, 168 k-points, spin-polarised, light settings) on 16 vCPUs (AMD EPYC), summing to 1.8 min.", "r²SCAN relaxation, 2 runs (8 atoms): 13 s (825 k-points, 4 steps) and 14 s (384 k-points, 6 steps) on 16 vCPUs (AMD EPYC).", "r²SCAN single point with band energies (8 atoms, 384 k-points, bands at 524 k-points): 19 s on 16 vCPUs (AMD EPYC).", "r²SCAN single point with density of states (8 atoms, 162 k-points, 1,296-point k-mesh for the density of states): 9 s on 16 vCPUs (AMD EPYC).", "r²SCAN+SOC single point with density of states (8 atoms, 162 k-points, 1,296-point k-mesh for the density of states): 43 s on 16 vCPUs (AMD EPYC).", "Together these used 78 vCPU-minutes."]}}